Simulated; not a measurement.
{"material": "Ir₂P on 3C-SiC(110)", "family": "contacts to silicon carbide", "design": {"semiconductor": "3C-SiC", "face": "(110)", "contact": "Ir2P"}, "name": "Ir₂P on 3C-SiC(110)", "semiconductor": "3C-SiC", "semiconductor_face": "(110)", "contact": "Ir2P", "contact_structure": "relaxed from COD 1539075", "contact_space_group": "Fm-3m", "spin": "none, so any magnetic order is left out", "terminating_element": null, "segregated_element": null, "method": "Periodic cells of alternating semiconductor and contact, each with two interfaces and its own orientation of the contact, which takes the strain. The learned potential PET-MAD chose each cell's endings and arrangement. Our DFT code then relaxed all but the semiconductor's middle in r²SCAN (PAW, 480 eV). A barrier joins r²SCAN's Fermi level to the bulk's HSE06 band edges through the electrostatic potential in that middle, with spin–orbit coupling in the valence edge. It and the interface energy are means of the cell's two interfaces. The interface energy is against the bulk semiconductor and the strained contact, whose strain energy is the learned potential's, at the chemical potentials given, which are in the middle of any range that is left free, and against the pure element for any added atoms. That with no reservoir has each cell at the potentials that favour it least, of those that the two crystals allow. A relaxation has settled once its forces are under 0.12 eV/Å and the next step promises under 0.03 eV, or once they are under 0.35 eV/Å and two steps have gained under 0.03 eV.", "check_against_measurements": {"summary": "This method failed its comparison with measurements on such contacts. Against 8 published barriers of cleanly laid or reacted contacts on bare 6H-SiC, it was 0.39 eV off (root mean square), and 0.18 eV too high on average. Seven more, on oxygen-covered 3C-SiC, were 0.71 eV too low. Over all 15, the difference between two contacts was 0.51 eV off, which is worse than the 0.41 eV of predicting none, and had the right sign in only 12 of 23 pairs that differ by 0.2 eV or more. Most compounds, and interface energies, are unchecked. The calculated gaps are 0.11 to 0.14 eV under the measured ones in Hara's thesis (Kyoto University). So these values are this method's, and aren't known to be a real contact's.", "properties": {}}, "notes": ["with one cell, the barrier is that of the arrangement found, and another search could give a different one", "every interface is clean and at 0 K; the search lets the outer 3 to 4 Å of each crystal mix, which for a reactive metal can take up most or all of the contact, as that may be only 11 Å thick", "the search is short and can miss the lowest arrangement, and the barriers have no image lowering or band bending", "the k-mesh is shifted to leave out the zone's centre, so states at a band's very edge aren't sampled; a negative barrier means that the Fermi level lies in the band, and its size is rough", "VASP supplied the band edges' small steps from the k-mesh to the true extrema, and the spin–orbit shift"], "electron_barrier_eV": 0.57, "hole_barrier_eV": 1.66, "hse06_band_gap_eV": 2.22, "interface_energy_J_per_m2": 1.72, "interface_energy_with_no_reservoir_J_per_m2": 2.14, "values_are": "means over the cells", "cells_without_a_result": 0, "barrier_standard_error_eV": 0.27, "barrier_standard_error_is": "from the 0.27 eV by which such a contact's cells usually scatter", "chemical_potentials_against_the_elements_eV": {"Si": -0.36, "C": -0.36, "Ir": -0.36, "P": -0.71}, "cells": [{"contact_face": "(110)", "contact_strains_percent": [-3.9, -3.9], "area_angstrom2": 40.2, "formula": "C38Ir25P13Si43", "electron_barrier_eV": 0.57, "hole_barrier_eV": 1.66, "interface_energy_J_per_m2": 1.72, "rough_electron_barriers_at_the_semiconductors_upper_and_lower_faces_from_the_field_in_its_middle_eV": [0.35, 0.78], "k_mesh": [6, 4, 1], "largest_force_eV_per_angstrom": 0.105, "relaxation_settled": true, "thickest_mixed_layer_angstrom": 0.0, "contact_atoms": 38, "contact_atoms_over_3.6_angstrom_from_the_semiconductors": 24, "structure_from_the_learned_potential": {"lattice_angstrom": [[3.079, 4.354, 0.0], [-6.157, 4.354, 0.0], [1.57, -1.11, 35.112]], "species": ["P", "P", "Ir", "Ir", "Ir", "Ir", "P", "Ir", "Si", "Si", "C", "Si", "Si", "C", "Si", "C", "Si", "C", "C", "Si", "Si", "C", "Si", "C", "Si", "C", "Si", "C", "Si", "C", "Si", "C", "Si", "C", "Si", "C", "Si", "C", "Si", "C", "Si", "C", "Si", "C", "Si", "C", "Si", "C", "Si", "C", "Si", "C", "Si", "C", "Si", "C", "Si", "C", "Si", "C", "Si", "C", "Si", "C", "Si", "C", "Si", "C", "Si", "C", "Si", "C", "Si", "C", "C", "Si", "Si", "C", "Si", "C", "C", "Si", "C", "Si", "C", "Si", "Si", "Si", "Si", "Ir", "Ir", "Ir", "Ir", "P", "P", "Ir", "Ir", "Ir", "Ir", "P", "P", "Ir", "Ir", "P", "P", "Ir", "Ir", "Ir", "Ir", "P", "P", "Ir", "Ir", "Ir", "Ir", "P", "P", "Ir", "Ir"], "cartesian_positions_angstrom": [[0.306, 6.073, -12.824], [-2.972, 8.326, -12.906], [-2.758, 6.016, -12.763], [-3.842, 3.642, -12.416], [-0.474, 2.505, -12.411], [1.442, 4.497, -11.563], [1.554, 2.141, -11.46], [-1.229, 5.687, -10.714], [-3.152, 4.358, -10.186], [-0.33, 3.715, -10.209], [-4.685, 5.499, -9.934], [-0.263, 0.358, -9.722], [-1.539, 6.57, -8.58], [-3.028, 3.253, -8.572], [-1.49, 2.07, -8.434], [-3.096, 7.674, -8.447], [1.561, 2.21, -8.407], [-0.006, 3.216, -8.436], [-1.544, 5.467, -6.99], [-3.058, 4.348, -6.981], [-0.025, 4.364, -6.948], [-4.602, 5.434, -6.915], [0.007, 0.002, -6.883], [1.523, 5.418, -6.868], [-1.536, 6.527, -5.41], [-3.077, 3.274, -5.413], [-4.616, 6.531, -5.38], [-3.073, 7.61, -5.371], [-1.548, 2.184, -5.373], [-0.008, 3.267, -5.398], [-3.079, 4.354, -3.848], [-1.539, 5.442, -3.848], [-6.157, 4.354, -3.848], [-4.618, 5.442, -3.848], [0.0, 4.354, -3.848], [-1.539, 1.088, -3.848], [-1.539, 6.531, -2.309], [-3.079, 3.265, -2.309], [-4.618, 6.531, -2.309], [-3.079, 7.619, -2.309], [-1.539, 2.177, -2.309], [0.0, 3.265, -2.309], [-3.079, 4.354, -0.77], [-1.539, 5.442, -0.77], [-6.157, 4.354, -0.77], [-4.618, 5.442, -0.77], [0.0, 4.354, -0.77], [-1.539, 1.088, -0.77], [-1.539, 6.531, 0.77], [-3.079, 3.265, 0.77], [-4.618, 6.531, 0.77], [-3.079, 7.619, 0.77], [-1.539, 2.177, 0.77], [0.0, 3.265, 0.77], [-3.079, 4.354, 2.309], [-1.539, 5.442, 2.309], [-6.157, 4.354, 2.309], [-4.618, 5.442, 2.309], [0.0, 4.354, 2.309], [-1.539, 1.088, 2.309], [-1.539, 6.531, 3.848], [-3.079, 3.265, 3.848], [-4.618, 6.531, 3.848], [-3.079, 7.619, 3.848], [-1.539, 2.177, 3.848], [0.0, 3.265, 3.848], [-3.082, 4.353, 5.38], [-1.539, 5.435, 5.391], [-6.16, 4.352, 5.374], [-4.624, 5.441, 5.396], [0.008, 4.355, 5.408], [-1.532, 1.092, 5.387], [-1.529, 2.198, 6.91], [-3.078, 3.254, 6.906], [-3.091, 7.583, 6.909], [-1.533, 6.518, 6.923], [1.521, 2.173, 6.944], [0.01, 3.286, 6.986], [-0.034, 0.008, 8.365], [-4.617, 5.357, 8.416], [-1.532, 1.146, 8.439], [-3.07, 4.316, 8.441], [-1.562, 5.425, 8.469], [0.041, 4.358, 8.608], [-3.115, 3.273, 9.968], [-1.411, 6.448, 9.988], [-1.59, 2.188, 10.035], [-4.927, 5.701, 10.209], [-3.405, 7.997, 10.622], [0.356, 3.409, 10.841], [-3.773, 4.34, 11.778], [-0.824, 1.151, 11.951], [-2.215, 6.518, 12.122], [-1.4, 4.318, 12.204], [-4.624, 6.493, 12.518], [-2.168, 3.06, 14.038], [-0.708, 5.257, 14.213], [-5.26, 5.248, 14.257], [-3.715, 7.449, 14.326], [1.584, 5.227, 14.232], [-1.377, 7.448, 14.197], [-2.182, 6.354, 16.299], [0.866, 4.177, 16.254], [-1.434, 4.155, 16.209], [-4.505, 6.34, 16.296], [-0.682, 1.974, 16.244], [-3.721, 4.139, 16.249], [-5.264, 5.255, 18.321], [-2.216, 3.054, 18.288], [-1.449, 7.412, 18.298], [1.647, 5.237, 18.323], [-0.66, 5.2, 18.266], [-3.775, 7.429, 18.293], [0.884, 4.166, 20.381], [-2.236, 6.331, 20.233], [-4.513, 6.354, 20.406], [-1.433, 4.126, 20.211], [-3.76, 4.132, 20.403], [-0.659, 1.958, 20.382]]}, "structure_relaxed_in_r2scan": {"lattice_angstrom": [[3.079, 4.354, 0.0], [-6.157, 4.354, 0.0], [1.406, -0.785, 35.239]], "species": ["P", "P", "Ir", "Ir", "Ir", "Ir", "P", "Ir", "Si", "Si", "C", "Si", "Si", "C", "Si", "C", "Si", "C", "C", "Si", "Si", "C", "Si", "C", "Si", "C", "Si", "C", "Si", "C", "Si", "C", "Si", "C", "Si", "C", "Si", "C", "Si", "C", "Si", "C", "Si", "C", "Si", "C", "Si", "C", "Si", "C", "Si", "C", "Si", "C", "Si", "C", "Si", "C", "Si", "C", "Si", "C", "Si", "C", "Si", "C", "Si", "C", "Si", "C", "Si", "C", "Si", "C", "C", "Si", "Si", "C", "Si", "C", "C", "Si", "C", "Si", "C", "Si", "Si", "Si", "Si", "Ir", "Ir", "Ir", "Ir", "P", "P", "Ir", "Ir", "Ir", "Ir", "P", "P", "Ir", "Ir", "P", "P", "Ir", "Ir", "Ir", "Ir", "P", "P", "Ir", "Ir", "Ir", "Ir", "P", "P", "Ir", "Ir"], "cartesian_positions_angstrom": [[0.376, 5.978, -12.875], [-3.001, 8.103, -13.021], [-2.808, 5.801, -12.791], [-3.851, 3.455, -12.447], [-0.687, 2.719, -12.263], [1.497, 4.466, -11.6], [1.43, 2.119, -11.523], [-1.356, 5.703, -10.681], [-3.216, 4.291, -10.214], [-0.293, 3.842, -10.145], [-4.711, 5.488, -9.972], [-0.269, 0.342, -9.722], [-1.55, 6.551, -8.555], [-3.035, 3.221, -8.575], [-1.479, 2.068, -8.427], [-3.098, 7.665, -8.444], [1.562, 2.201, -8.436], [0.004, 3.228, -8.426], [-1.551, 5.46, -6.972], [-3.057, 4.335, -6.986], [-0.022, 4.369, -6.935], [-4.604, 5.425, -6.933], [0.0, -0.003, -6.886], [1.523, 5.422, -6.855], [-1.54, 6.527, -5.407], [-3.08, 3.269, -5.407], [-4.613, 6.524, -5.392], [-3.076, 7.61, -5.368], [-1.548, 2.183, -5.371], [-0.004, 3.262, -5.394], [-3.079, 4.354, -3.848], [-1.539, 5.442, -3.848], [-6.157, 4.354, -3.848], [-4.618, 5.442, -3.848], [0.0, 4.354, -3.848], [-1.539, 1.088, -3.848], [-1.539, 6.531, -2.309], [-3.079, 3.265, -2.309], [-4.618, 6.531, -2.309], [-3.079, 7.619, -2.309], [-1.539, 2.177, -2.309], [0.0, 3.265, -2.309], [-3.079, 4.354, -0.77], [-1.539, 5.442, -0.77], [-6.157, 4.354, -0.77], [-4.618, 5.442, -0.77], [0.0, 4.354, -0.77], [-1.539, 1.088, -0.77], [-1.539, 6.531, 0.77], [-3.079, 3.265, 0.77], [-4.618, 6.531, 0.77], [-3.079, 7.619, 0.77], [-1.539, 2.177, 0.77], [0.0, 3.265, 0.77], [-3.079, 4.354, 2.309], [-1.539, 5.442, 2.309], [-6.157, 4.354, 2.309], [-4.618, 5.442, 2.309], [0.0, 4.354, 2.309], [-1.539, 1.088, 2.309], [-1.539, 6.531, 3.848], [-3.079, 3.265, 3.848], [-4.618, 6.531, 3.848], [-3.079, 7.619, 3.848], [-1.539, 2.177, 3.848], [0.0, 3.265, 3.848], [-3.082, 4.355, 5.383], [-1.537, 5.437, 5.389], [-6.161, 4.354, 5.376], [-4.625, 5.443, 5.397], [0.009, 4.355, 5.41], [-1.532, 1.093, 5.381], [-1.526, 2.196, 6.909], [-3.076, 3.254, 6.903], [-3.09, 7.587, 6.905], [-1.533, 6.52, 6.922], [1.522, 2.176, 6.948], [0.009, 3.286, 6.979], [-0.022, 0.0, 8.378], [-4.613, 5.369, 8.428], [-1.524, 1.138, 8.429], [-3.072, 4.318, 8.446], [-1.563, 5.428, 8.462], [0.037, 4.359, 8.601], [-3.104, 3.268, 9.969], [-1.406, 6.457, 9.981], [-1.579, 2.198, 10.017], [-4.911, 5.716, 10.229], [-3.357, 8.008, 10.66], [0.382, 3.429, 10.843], [-3.796, 4.304, 11.768], [-0.863, 1.156, 11.925], [-2.2, 6.452, 12.119], [-1.347, 4.283, 12.23], [-4.551, 6.536, 12.548], [-2.117, 2.977, 13.985], [-0.74, 5.25, 14.246], [-5.283, 5.244, 14.203], [-3.615, 7.366, 14.416], [1.562, 5.104, 14.206], [-1.305, 7.496, 14.076], [-2.174, 6.259, 16.465], [0.844, 4.112, 16.264], [-1.443, 4.091, 16.23], [-4.493, 6.27, 16.34], [-0.673, 1.899, 16.216], [-3.731, 4.06, 16.162], [-5.242, 5.124, 18.308], [-2.231, 3.01, 18.24], [-1.458, 7.309, 18.365], [1.676, 5.216, 18.27], [-0.594, 5.098, 18.41], [-3.878, 7.397, 18.392], [0.824, 3.996, 20.714], [-2.296, 6.313, 20.268], [-4.586, 6.184, 20.41], [-1.426, 4.068, 20.293], [-3.696, 4.048, 20.423], [-0.747, 1.854, 20.332]]}}], "notes_on_the_results": {"notes": ["the search could add or remove atoms at the chemical potentials given, as if from a reservoir, and the interface energy includes what that gained; had the two crystals been their only source, with pure elements left over, the same cells would give 2.14 J/m², or less if those elements reacted in turn"]}, "run_times": ["structure search with the learned potential PET-MAD (119 atoms): 672 s on 16 vCPUs (AMD EPYC).", "r²SCAN relaxation in our DFT code (119 atoms): 299 s on 16 vCPUs (Intel Xeon).", "r²SCAN single point in our DFT code (119 atoms): 484 s on 16 vCPUs (Intel Xeon)."]}